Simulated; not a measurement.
{"formula": "La2Zr2O7", "space_group": "Fd-3m", "property": "vacancy", "of": {"defect": "La vacancy", "charge": 0}, "method": {"name": "r²SCAN supercell, relaxed in a fixed cell", "program": "dft", "known_error": "In 25 pure metals the vacancy's energy was 0.3 eV from the measured one on average and up to 1.1 eV off, and five vacancies other than O's in compounds with a gap were 0.2 to 1.1 eV too low; no alloy or metallic compound was checked, and of magnetic compounds only two oxides, whose O vacancies were 0.3 and 0.9 eV too high."}, "notes": ["It is in a supercell of 88 atoms that repeats every 10.8 Å.", "In the compound the chemical potential of La is at most its element's, and wherever it is lower, the vacancy costs less by as much.", "Only the neutral defect was calculated, though in a crystal with a gap a charged one may cost less.", "The remaining notes are on the crystal's structure and ground state.", "The gap in r²SCAN is typically 20 to 30% too narrow, by our tests."], "caution": "Some of these results are doubtful; see the notes after them.", "structure": {"origin_choice": 2, "cell": {"a": 10.814}, "sites": [["La", "16c", 0, 0, 0], ["Zr", "16d", 0.5, 0.5, 0.5], ["O", "8a", 0.125, 0.125, 0.125], ["O", "48f", 0.4184, 0.125, 0.125]], "relaxed_in": "r²SCAN", "starting_structure": "a measured one from the Crystallography Open Database"}, "values": {"formation_energy_with_its_atom_put_in_its_element_eV": 13.43, "the_same_with_no_atom_moved_eV": 15.78, "element_as": "double hcp La (space group P6_3/mmc)", "change_of_net_moment_muB": 1.0}, "ground_state": {"method": "r²SCAN", "program": "dft", "energy_above_hull_meV_per_atom": 0, "magnetic_order": "none"}, "notes_on_the_results": {"notes": ["Relaxing moves the nearest atoms: 8 O by between 0.86 Å inwards and 0.33 Å outwards. That counts only the distance from the site, and the whole move is up to 1.58 Å. The distances that shorten by 0.4 Å or more, to under 3.6 Å, are 1 O–O from 2.78 to 1.33 Å, 1 La–O from 4.36 to 3.42 Å, 1 O–Zr from 4.65 to 3.41 Å, 1 O–O from 3.85 to 3.08 Å, 1 O–O from 4.49 to 3.36 Å and 1 O–O from 4.68 to 3.59 Å.", "The crystal's gap in r²SCAN is 4.56 eV, and the vacancy leaves 1.0 empty states in it, about 1.2 eV above the valence band, and 2.0 empty states in it, about 4.2 eV above the valence band.", "Many real oxides, nitrides and halides trap a hole on one or two anions beside a cation's vacancy, and a functional without exact exchange tends to spread it. So such a vacancy's empty levels may lie much deeper in the gap, and nothing here shows that it is a shallow acceptor.", "A learned potential (PET-OMat) gave DFT its first guess. It also pushed the atoms around this vacancy to look for other minima, and the lowest that it reached in that way led DFT to the form that counts. Such a search can miss a still lower one. Three further starting structures for DFT had a new bond between two of the vacancy's anions. Those gave no clearly lower form. Also relaxed: the same site from a starting structure with bonded anions, 0.15 eV higher (its largest move is O's 1.61 Å and its shortest new contact is O–O at 1.33 Å); the same site from a starting structure with bonded anions, 0.19 eV higher (its largest move is O's 0.81 Å and its shortest new contact is O–O at 1.33 Å); the same site from a starting structure with bonded anions, 0.52 eV higher (its largest move is O's 1.68 Å and its shortest new contact is O–O at 1.31 Å); the same site from its first guess, 0.76 eV higher.", "The remaining notes are on the crystal's structure and ground state.", "Learned potentials relaxed some other structures of this formula and put them higher, and DFT didn't calculate them, so one may still be lower."]}, "run_times": {"this_property": ["The learned potential PET-OMat, relaxations of a supercell with a vacancy (87 atoms, 1 defect position): 66 s on 16 vCPUs (AMD EPYC).", "r²SCAN relaxation in a fixed cell, 13 runs (4 k-points): from 18 s (87 atoms, 5 steps) to 69 s (87 atoms, spin-polarised, 9 steps) on 16 vCPUs (AMD EPYC), summing to 10 min.", "r²SCAN single point, 14 runs (87 atoms, spin-polarised): from 23 s (4 k-points) to 3.2 min (3×3×3 k-mesh) on 16 vCPUs (AMD EPYC), summing to 9.9 min.", "r²SCAN single point, 2 runs (22 atoms): 7 s (16 k-points) and 11 s (108 k-points) on 4 vCPUs (AMD EPYC).", "Together these used 5.6 vCPU-hours.", "Its runs, timed or not, include those on the perfect crystal, but not any shared ones behind its element's energy."]}}